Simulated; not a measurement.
{"material": "amorphous Sr₀.₆La₀.₄O₀.₈₇N₀.₂₂ on GaN", "family": "amorphous insulators on GaN and silicon carbide", "design": {"channel": "GaN", "host": "Sr", "guest": "La", "share": 0.4, "nitrogen": 0.2}, "what": "one periodic stack of amorphous Sr₀.₆La₀.₄O₀.₈₇N₀.₂₂ and GaN(0001), with two interfaces", "formula": "Ga120La20Sr30H18N132O51", "method": "Quenched from the melt with the learned potential PET-MAD, and partly relaxed in r²SCAN with the channel's inner planes held. The barriers use this stack's line-up, HSE06 edges for the channel, and dielectric-dependent PBE0 edges for the vibrating glass. The channel is two mirrored halves, whose backs are capped with hydrogen and face each other across a gap.", "check_against_measurements": {"summary": "Barriers for holes were compared with 18 photoemission values from three groups, mostly of simple oxides on GaN. A change of insulator within one group's values was 0.63 eV off, against 1.03 eV for predicting no change, but among the metal oxides alone it was hardly better than predicting no change. Barriers for electrons failed the same check (1.6 eV off, no better than no change), and oxynitrides, the interface's own dipole and the other properties are unchecked.", "properties": {"barrier for holes": {"bar": "missed, with an error in a change of 0.63 eV, where 0.5 was allowed and predicting no change gives 1.03", "least_change_taken_as_resolved": "0.65 eV"}}, "failed": {"barrier for electrons": "an error in a change of 1.63 eV, against a bar of 0.50 and 1.60 for predicting no change"}}, "known_limit": "Against 12 measured cases on GaN and SiC, ten of this method's conduction edges were within about 0.8 eV, as often high as low. MgO's was about 3 eV too low, and that of an oxide of Al and Ti 1.5 eV too high. So a change in the barrier for electrons between insulators was no better than predicting none.", "caveats": ["By our own rule, a cell is partly crystallised if its cations' strongest Bragg peak is over half a perfect crystal's. Glassy ones have 0.15 to 0.4 of it, and some lie between.", "The hybrid's gaps of these glasses can miss those of real films by about 2 eV either way. Silica's is 9.9 eV against a measured 8.9 (Afanas'ev and Stesmans, 2000), and MgO's barriers on GaN are 2.3 eV for holes and 0.1 for electrons, against a measured 1.2 and 2.8 (Supardan and colleagues, 2019)."], "quench_ps": 13.8, "partly_crystallised": false, "strongest_bragg_peak_of_the_cations": 0.223, "barriers_ev": {"electrons": -0.388, "holes": -0.336}, "r2scan_gap_at_one_k_point_ev": 0.074, "largest_force_left_ev_angstrom": 0.295, "structure_from_learned_potential": {"lattice_angstrom": [[9.567, 5.524, 0.0], [-9.567, 5.524, 0.0], [0.0, 0.0, 53.078]], "sites_fractional": [["Ga", 0.9984, 0.5007, 0.5302], ["Ga", 0.1649, 0.8489, 0.528], ["Ga", 0.021, 0.9984, 0.5264], ["Ga", 0.1548, 0.3262, 0.5306], ["Ga", 0.3347, 0.6798, 0.5316], ["Ga", 0.3171, 0.1508, 0.529], ["Ga", 0.4883, 0.5005, 0.5319], ["Ga", 0.6787, 0.8565, 0.5299], ["Ga", 0.5094, 0.0028, 0.5223], ["Ga", 0.6669, 0.333, 0.5291], ["Ga", 0.8304, 0.6701, 0.5287], ["Ga", 0.8249, 0.1426, 0.5264], ["N", 0.1657, 0.6748, 0.5189], ["N", 0.3427, 0.0012, 0.515], ["N", 0.1703, 0.1762, 0.5149], ["N", 0.3221, 0.5028, 0.5193], ["N", 0.5027, 0.8328, 0.5161], ["N", 0.4924, 0.3294, 0.5198], ["N", 0.6588, 0.6708, 0.5192], ["N", 0.8506, 0.9953, 0.5141], ["N", 0.6716, 0.1701, 0.5148], ["N", 0.8313, 0.5014, 0.5174], ["N", 0.9951, 0.8254, 0.5139], ["N", 0.9897, 0.3271, 0.5178], ["Ga", 0.1667, 0.6678, 0.4807], ["Ga", 0.3333, 0.0002, 0.4783], ["Ga", 0.1668, 0.1686, 0.4789], ["Ga", 0.3314, 0.5, 0.4812], ["Ga", 0.4998, 0.8308, 0.479], ["Ga", 0.4985, 0.333, 0.481], ["Ga", 0.6654, 0.6673, 0.481], ["Ga", 0.8354, 0.9987, 0.4784], ["Ga", 0.6685, 0.169, 0.4782], ["Ga", 0.8339, 0.5008, 0.4802], ["Ga", 0.9987, 0.832, 0.4783], ["Ga", 0.9994, 0.333, 0.4803], ["N", 0.0, 0.5, 0.4676], ["N", 0.1667, 0.8333, 0.4676], ["N", 0.0, 0.0, 0.4676], ["N", 0.1667, 0.3333, 0.4676], ["N", 0.3333, 0.6667, 0.4676], ["N", 0.3333, 0.1667, 0.4676], ["N", 0.5, 0.5, 0.4676], ["N", 0.6667, 0.8333, 0.4676], ["N", 0.5, 0.0, 0.4676], ["N", 0.6667, 0.3333, 0.4676], ["N", 0.8333, 0.6667, 0.4676], ["N", 0.8333, 0.1667, 0.4676], ["Ga", 0.0, 0.5, 0.4308], ["Ga", 0.1667, 0.8333, 0.4308], ["Ga", 0.0, 0.0, 0.4308], ["Ga", 0.1667, 0.3333, 0.4308], ["Ga", 0.3333, 0.6667, 0.4308], ["Ga", 0.3333, 0.1667, 0.4308], ["Ga", 0.5, 0.5, 0.4308], ["Ga", 0.6667, 0.8333, 0.4308], ["Ga", 0.5, 0.0, 0.4308], ["Ga", 0.6667, 0.3333, 0.4308], ["Ga", 0.8333, 0.6667, 0.4308], ["Ga", 0.8333, 0.1667, 0.4308], ["N", 0.1667, 0.6667, 0.4187], ["N", 0.3333, 1.0, 0.4187], ["N", 0.1667, 0.1667, 0.4187], ["N", 0.3333, 0.5, 0.4187], ["N", 0.5, 0.8333, 0.4187], ["N", 0.5, 0.3333, 0.4187], ["N", 0.6667, 0.6667, 0.4187], ["N", 0.8333, 1.0, 0.4187], ["N", 0.6667, 0.1667, 0.4187], ["N", 0.8333, 0.5, 0.4187], ["N", 0.0, 0.8333, 0.4187], ["N", 1.0, 0.3333, 0.4187], ["Ga", 0.1667, 0.6667, 0.3818], ["Ga", 0.3333, 1.0, 0.3818], ["Ga", 0.1667, 0.1667, 0.3818], ["Ga", 0.3333, 0.5, 0.3818], ["Ga", 0.5, 0.8333, 0.3818], ["Ga", 0.5, 0.3333, 0.3818], ["Ga", 0.6667, 0.6667, 0.3818], ["Ga", 0.8333, 1.0, 0.3818], ["Ga", 0.6667, 0.1667, 0.3818], ["Ga", 0.8333, 0.5, 0.3818], ["Ga", 0.0, 0.8333, 0.3818], ["Ga", 1.0, 0.3333, 0.3818], ["N", 0.0, 0.5, 0.3698], ["N", 0.1667, 0.8333, 0.3698], ["N", 0.0, 0.0, 0.3698], ["N", 0.1667, 0.3333, 0.3698], ["N", 0.3333, 0.6667, 0.3698], ["N", 0.3333, 0.1667, 0.3698], ["N", 0.5, 0.5, 0.3698], ["N", 0.6667, 0.8333, 0.3698], ["N", 0.5, 0.0, 0.3698], ["N", 0.6667, 0.3333, 0.3698], ["N", 0.8333, 0.6667, 0.3698], ["N", 0.8333, 0.1667, 0.3698], ["Ga", 0.0, 0.5, 0.3329], ["Ga", 0.1667, 0.8333, 0.3329], ["Ga", 0.0, 0.0, 0.3329], ["Ga", 0.1667, 0.3333, 0.3329], ["Ga", 0.3333, 0.6667, 0.3329], ["Ga", 0.3333, 0.1667, 0.3329], ["Ga", 0.5, 0.5, 0.3329], ["Ga", 0.6667, 0.8333, 0.3329], ["Ga", 0.5, 0.0, 0.3329], ["Ga", 0.6667, 0.3333, 0.3329], ["Ga", 0.8333, 0.6667, 0.3329], ["Ga", 0.8333, 0.1667, 0.3329], ["N", 0.1667, 0.6667, 0.3208], ["N", 0.3333, 1.0, 0.3208], ["N", 0.1667, 0.1667, 0.3208], ["N", 0.3333, 0.5, 0.3208], ["N", 0.5, 0.8333, 0.3208], ["N", 0.5, 0.3333, 0.3208], ["N", 0.6667, 0.6667, 0.3208], ["N", 0.8333, 1.0, 0.3208], ["N", 0.6667, 0.1667, 0.3208], ["N", 0.8333, 0.5, 0.3208], ["N", 0.0, 0.8333, 0.3208], ["N", 1.0, 0.3333, 0.3208], ["H", 0.3333, 1.0, 0.3016], ["H", 0.1667, 0.1667, 0.3016], ["H", 0.3333, 0.5, 0.3016], ["H", 0.5, 0.8333, 0.3016], ["H", 0.6667, 0.6667, 0.3016], ["H", 0.6667, 0.1667, 0.3016], ["H", 0.8333, 0.5, 0.3016], ["H", 0.0, 0.8333, 0.3016], ["H", 1.0, 0.3333, 0.3016], ["Ga", 0.0137, 0.5015, 0.9994], ["Ga", 0.1706, 0.8327, 0.9991], ["Ga", 0.9961, 0.9979, 0.9976], ["Ga", 0.172, 0.3305, 0.9993], ["Ga", 0.3543, 0.6654, 0.0024], ["Ga", 0.3383, 0.1683, 0.9997], ["Ga", 0.5014, 0.5196, 0.0024], ["Ga", 0.6453, 0.8111, 0.0032], ["Ga", 0.4977, 0.9936, 0.9991], ["Ga", 0.6681, 0.3492, 0.9971], ["Ga", 0.8404, 0.6676, 0.0084], ["Ga", 0.8246, 0.1653, 0.9985], ["N", 0.1791, 0.6693, 0.0107], ["N", 0.3344, 0.9998, 0.0113], ["N", 0.1648, 0.1603, 0.0107], ["N", 0.3266, 0.4921, 0.0148], ["N", 0.5003, 0.8389, 0.0155], ["N", 0.5006, 0.344, 0.0106], ["N", 0.6752, 0.6656, 0.0155], ["N", 0.823, 0.9919, 0.0092], ["N", 0.6612, 0.1732, 0.0095], ["N", 0.8433, 0.5005, 0.0114], ["N", 0.006, 0.8373, 0.0116], ["N", 0.9991, 0.3269, 0.0103], ["Ga", 0.1687, 0.6674, 0.0487], ["Ga", 0.3341, 0.0001, 0.0486], ["Ga", 0.1669, 0.1663, 0.0484], ["Ga", 0.3315, 0.4983, 0.0506], ["Ga", 0.4994, 0.8348, 0.051], ["Ga", 0.5001, 0.3343, 0.0485], ["Ga", 0.6662, 0.6663, 0.0518], ["Ga", 0.8325, 0.9996, 0.0482], ["Ga", 0.6654, 0.1671, 0.0479], ["Ga", 0.834, 0.4968, 0.0497], ["Ga", 0.0036, 0.837, 0.0497], ["Ga", 0.0003, 0.3321, 0.0483], ["N", 0.0, 0.5, 0.061], ["N", 0.1667, 0.8333, 0.061], ["N", 0.0, 0.0, 0.061], ["N", 0.1667, 0.3333, 0.061], ["N", 0.3333, 0.6667, 0.061], ["N", 0.3333, 0.1667, 0.061], ["N", 0.5, 0.5, 0.061], ["N", 0.6667, 0.8333, 0.061], ["N", 0.5, 0.0, 0.061], ["N", 0.6667, 0.3333, 0.061], ["N", 0.8333, 0.6667, 0.061], ["N", 0.8333, 0.1667, 0.061], ["Ga", 0.0, 0.5, 0.0979], ["Ga", 0.1667, 0.8333, 0.0979], ["Ga", 0.0, 0.0, 0.0979], ["Ga", 0.1667, 0.3333, 0.0979], ["Ga", 0.3333, 0.6667, 0.0979], ["Ga", 0.3333, 0.1667, 0.0979], ["Ga", 0.5, 0.5, 0.0979], ["Ga", 0.6667, 0.8333, 0.0979], ["Ga", 0.5, 0.0, 0.0979], ["Ga", 0.6667, 0.3333, 0.0979], ["Ga", 0.8333, 0.6667, 0.0979], ["Ga", 0.8333, 0.1667, 0.0979], ["N", 0.1667, 0.6667, 0.1099], ["N", 0.3333, 1.0, 0.1099], ["N", 0.1667, 0.1667, 0.1099], ["N", 0.3333, 0.5, 0.1099], ["N", 0.5, 0.8333, 0.1099], ["N", 0.5, 0.3333, 0.1099], ["N", 0.6667, 0.6667, 0.1099], ["N", 0.8333, 1.0, 0.1099], ["N", 0.6667, 0.1667, 0.1099], ["N", 0.8333, 0.5, 0.1099], ["N", 0.0, 0.8333, 0.1099], ["N", 1.0, 0.3333, 0.1099], ["Ga", 0.1667, 0.6667, 0.1468], ["Ga", 0.3333, 1.0, 0.1468], ["Ga", 0.1667, 0.1667, 0.1468], ["Ga", 0.3333, 0.5, 0.1468], ["Ga", 0.5, 0.8333, 0.1468], ["Ga", 0.5, 0.3333, 0.1468], ["Ga", 0.6667, 0.6667, 0.1468], ["Ga", 0.8333, 1.0, 0.1468], ["Ga", 0.6667, 0.1667, 0.1468], ["Ga", 0.8333, 0.5, 0.1468], ["Ga", 0.0, 0.8333, 0.1468], ["Ga", 1.0, 0.3333, 0.1468], ["N", 0.0, 0.5, 0.1589], ["N", 0.1667, 0.8333, 0.1589], ["N", 0.0, 0.0, 0.1589], ["N", 0.1667, 0.3333, 0.1589], ["N", 0.3333, 0.6667, 0.1589], ["N", 0.3333, 0.1667, 0.1589], ["N", 0.5, 0.5, 0.1589], ["N", 0.6667, 0.8333, 0.1589], ["N", 0.5, 0.0, 0.1589], ["N", 0.6667, 0.3333, 0.1589], ["N", 0.8333, 0.6667, 0.1589], ["N", 0.8333, 0.1667, 0.1589], ["Ga", 0.0, 0.5, 0.1957], ["Ga", 0.1667, 0.8333, 0.1957], ["Ga", 0.0, 0.0, 0.1957], ["Ga", 0.1667, 0.3333, 0.1957], ["Ga", 0.3333, 0.6667, 0.1957], ["Ga", 0.3333, 0.1667, 0.1957], ["Ga", 0.5, 0.5, 0.1957], ["Ga", 0.6667, 0.8333, 0.1957], ["Ga", 0.5, 0.0, 0.1957], ["Ga", 0.6667, 0.3333, 0.1957], ["Ga", 0.8333, 0.6667, 0.1957], ["Ga", 0.8333, 0.1667, 0.1957], ["N", 0.1667, 0.6667, 0.2078], ["N", 0.3333, 1.0, 0.2078], ["N", 0.1667, 0.1667, 0.2078], ["N", 0.3333, 0.5, 0.2078], ["N", 0.5, 0.8333, 0.2078], ["N", 0.5, 0.3333, 0.2078], ["N", 0.6667, 0.6667, 0.2078], ["N", 0.8333, 1.0, 0.2078], ["N", 0.6667, 0.1667, 0.2078], ["N", 0.8333, 0.5, 0.2078], ["N", 0.0, 0.8333, 0.2078], ["N", 1.0, 0.3333, 0.2078], ["H", 0.3333, 1.0, 0.227], ["H", 0.1667, 0.1667, 0.227], ["H", 0.3333, 0.5, 0.227], ["H", 0.5, 0.8333, 0.227], ["H", 0.6667, 0.6667, 0.227], ["H", 0.6667, 0.1667, 0.227], ["H", 0.8333, 0.5, 0.227], ["H", 0.0, 0.8333, 0.227], ["H", 1.0, 0.3333, 0.227], ["O", 0.3632, 0.1678, 0.9645], ["O", 0.5644, 0.2482, 0.8571], ["Sr", 0.7012, 0.1328, 0.8425], ["La", 0.2308, 0.5034, 0.5877], ["N", 0.8083, 0.9092, 0.863], ["N", 0.8953, 0.7227, 0.813], ["Sr", 0.4616, 0.8762, 0.7808], ["Sr", 0.404, 0.2573, 0.706], ["Sr", 0.4407, 0.4065, 0.9496], ["La", 0.831, 0.241, 0.5779], ["La", 0.3483, 0.1447, 0.8754], ["O", 0.3702, 0.6229, 0.7962], ["Sr", 0.1705, 0.7914, 0.6458], ["O", 0.3999, 0.8972, 0.6281], ["O", 0.7139, 0.5378, 0.6119], ["N", 0.5069, 0.6676, 0.9764], ["O", 0.8403, 0.3928, 0.9166], ["O", 0.2505, 0.2619, 0.8508], ["O", 0.0454, 0.5164, 0.9644], ["Sr", 0.3261, 0.4583, 0.8825], ["O", 0.2061, 0.3468, 0.9646], ["La", 0.0045, 0.4689, 0.8802], ["O", 0.2216, 0.0466, 0.7292], ["Sr", 0.4239, 0.7008, 0.648], ["La", 0.0772, 0.9893, 0.6935], ["La", 0.4911, 0.5361, 0.7698], ["La", 0.2761, 0.2745, 0.6432], ["O", 0.6758, 0.402, 0.9631], ["Sr", 0.1446, 0.4289, 0.8199], ["N", 0.7355, 0.1574, 0.6724], ["O", 0.4103, 0.7698, 0.7392], ["N", 0.1701, 0.9976, 0.5523], ["O", 0.8067, 0.156, 0.9627], ["La", 0.2728, 0.4859, 0.7029], ["Sr", 0.2992, 0.8114, 0.8849], ["La", 0.7066, 0.7495, 0.714], ["O", 0.5684, 0.5931, 0.8646], ["O", 0.104, 0.7259, 0.7357], ["N", 0.7192, 0.9574, 0.871], ["Sr", 0.5567, 0.911, 0.5937], ["Sr", 0.6685, 0.4339, 0.8929], ["La", 0.0863, 0.0735, 0.5908], ["N", 0.7204, 0.1655, 0.6153], ["O", 0.3576, 0.0142, 0.9137], ["O", 0.0634, 0.8372, 0.609], ["O", 0.5434, 0.396, 0.7949], ["Sr", 0.6591, 0.4834, 0.8342], ["N", 0.7239, 0.0117, 0.5568], ["Sr", 0.8179, 0.5405, 0.7789], ["Sr", 0.8673, 0.9356, 0.809], ["O", 0.0107, 0.4899, 0.5652], ["O", 0.68, 0.3118, 0.5632], ["Sr", 0.091, 0.8935, 0.7634], ["O", 0.0457, 0.4121, 0.7239], ["O", 0.4262, 0.7125, 0.9115], ["O", 0.0342, 0.5381, 0.7947], ["O", 0.2067, 0.6714, 0.6846], ["Sr", 0.3024, 0.1576, 0.8096], ["Sr", 0.9689, 0.5715, 0.7042], ["O", 0.9477, 0.2934, 0.8485], ["La", 0.1895, 0.0108, 0.9409], ["O", 0.6371, 0.8005, 0.6238], ["O", 0.8641, 0.5463, 0.8627], ["N", 0.2986, 0.1527, 0.6084], ["Sr", 0.5205, 0.3399, 0.589], ["Sr", 0.1207, 0.1973, 0.7459], ["La", 0.0146, 0.3186, 0.9426], ["O", 0.3438, 0.4896, 0.625], ["O", 0.4667, 0.4993, 0.5666], ["O", 0.8067, 0.6838, 0.9112], ["Sr", 0.8838, 0.1826, 0.7072], ["Sr", 0.6635, 0.6882, 0.5867], ["Sr", 0.1789, 0.5766, 0.7584], ["O", 0.5158, 0.6303, 0.685], ["O", 0.5018, 0.3209, 0.6631], ["O", 0.4885, 0.9432, 0.9648], ["La", 0.6465, 0.7577, 0.8959], ["O", 0.0854, 0.5547, 0.619], ["O", 0.3536, 0.7254, 0.5666], ["O", 0.9011, 0.9795, 0.7213], ["O", 0.0328, 0.1809, 0.6252], ["O", 0.9797, 0.9827, 0.9623], ["O", 0.089, 0.3296, 0.9019], ["O", 0.7144, 0.6359, 0.7491], ["O", 0.2332, 0.6061, 0.8545], ["La", 0.1137, 0.7406, 0.8211], ["O", 0.0921, 0.0945, 0.7872], ["O", 0.2799, 0.9864, 0.6785], ["N", 0.3418, 0.4139, 0.7385], ["O", 0.1159, 0.2848, 0.5656], ["O", 0.2683, 0.9153, 0.7936], ["La", 0.5486, 0.1351, 0.6482], ["Sr", 0.7427, 0.9258, 0.9534], ["Sr", 0.657, 0.5694, 0.6539], ["La", 0.9155, 0.5951, 0.9405], ["La", 0.3091, 0.8591, 0.7126], ["Sr", 0.0142, 0.1511, 0.8703], ["O", 0.6438, 0.9423, 0.8112], ["La", 0.9294, 0.7802, 0.8667], ["Sr", 0.2832, 0.9346, 0.5892], ["O", 0.1562, 0.8212, 0.9635], ["O", 0.8572, 0.7198, 0.6876], ["Sr", 0.9505, 0.3389, 0.6411], ["O", 0.851, 0.7029, 0.5627], ["O", 0.4235, 0.3342, 0.9067], ["O", 0.1187, 0.664, 0.9146], ["La", 0.3082, 0.7314, 0.9461], ["La", 0.9313, 0.6111, 0.5932], ["N", 0.1703, 0.9106, 0.8587], ["Sr", 0.5023, 0.73, 0.8347], ["Sr", 0.7993, 0.0164, 0.6416], ["N", 0.1654, 0.2354, 0.6881], ["Sr", 0.584, 0.1664, 0.9435]]}, "structure_after_r2scan": {"lattice_angstrom": [[9.567, 5.524, 0.0], [-9.567, 5.524, 0.0], [0.0, 0.0, 53.078]], "sites_fractional": [["Ga", 0.9991, 0.5028, 0.5297], ["Ga", 0.1691, 0.8512, 0.5281], ["Ga", 0.0232, 0.9989, 0.5275], ["Ga", 0.1545, 0.3249, 0.5308], ["Ga", 0.3354, 0.6812, 0.531], ["Ga", 0.3191, 0.1497, 0.5291], ["Ga", 0.4893, 0.5017, 0.5315], ["Ga", 0.6738, 0.8536, 0.5285], ["Ga", 0.5262, 0.004, 0.5277], ["Ga", 0.6673, 0.3336, 0.5287], ["Ga", 0.8329, 0.6715, 0.5288], ["Ga", 0.8223, 0.1478, 0.5252], ["N", 0.166, 0.6751, 0.5184], ["N", 0.3521, 0.0018, 0.5165], ["N", 0.1711, 0.1755, 0.5151], ["N", 0.3216, 0.5022, 0.5193], ["N", 0.5006, 0.8304, 0.5151], ["N", 0.4931, 0.3311, 0.5196], ["N", 0.661, 0.6711, 0.5189], ["N", 0.8516, 0.9976, 0.5153], ["N", 0.6712, 0.1744, 0.5139], ["N", 0.8319, 0.5029, 0.5171], ["N", 0.9978, 0.8275, 0.5141], ["N", 0.9915, 0.3289, 0.5176], ["Ga", 0.167, 0.6683, 0.4807], ["Ga", 0.3365, 0.0004, 0.4797], ["Ga", 0.1671, 0.1686, 0.4791], ["Ga", 0.331, 0.5002, 0.4813], ["Ga", 0.4991, 0.8321, 0.4791], ["Ga", 0.4984, 0.3328, 0.4811], ["Ga", 0.6655, 0.6673, 0.4809], ["Ga", 0.836, 0.9989, 0.4789], ["Ga", 0.6664, 0.1679, 0.4783], ["Ga", 0.8336, 0.5007, 0.4802], ["Ga", 0.9991, 0.8322, 0.4786], ["Ga", 0.9996, 0.3332, 0.4803], ["N", 0.0, 0.5, 0.4676], ["N", 0.1667, 0.8333, 0.4676], ["N", 0.0, 0.0, 0.4676], ["N", 0.1667, 0.3333, 0.4676], ["N", 0.3333, 0.6667, 0.4676], ["N", 0.3333, 0.1667, 0.4676], ["N", 0.5, 0.5, 0.4676], ["N", 0.6667, 0.8333, 0.4676], ["N", 0.5, 0.0, 0.4676], ["N", 0.6667, 0.3333, 0.4676], ["N", 0.8333, 0.6667, 0.4676], ["N", 0.8333, 0.1667, 0.4676], ["Ga", 0.0, 0.5, 0.4308], ["Ga", 0.1667, 0.8333, 0.4308], ["Ga", 0.0, 0.0, 0.4308], ["Ga", 0.1667, 0.3333, 0.4308], ["Ga", 0.3333, 0.6667, 0.4308], ["Ga", 0.3333, 0.1667, 0.4308], ["Ga", 0.5, 0.5, 0.4308], ["Ga", 0.6667, 0.8333, 0.4308], ["Ga", 0.5, 0.0, 0.4308], ["Ga", 0.6667, 0.3333, 0.4308], ["Ga", 0.8333, 0.6667, 0.4308], ["Ga", 0.8333, 0.1667, 0.4308], ["N", 0.1667, 0.6667, 0.4187], ["N", 0.3333, 1.0, 0.4187], ["N", 0.1667, 0.1667, 0.4187], ["N", 0.3333, 0.5, 0.4187], ["N", 0.5, 0.8333, 0.4187], ["N", 0.5, 0.3333, 0.4187], ["N", 0.6667, 0.6667, 0.4187], ["N", 0.8333, 1.0, 0.4187], ["N", 0.6667, 0.1667, 0.4187], ["N", 0.8333, 0.5, 0.4187], ["N", 0.0, 0.8333, 0.4187], ["N", 1.0, 0.3333, 0.4187], ["Ga", 0.1667, 0.6667, 0.3818], ["Ga", 0.3333, 1.0, 0.3818], ["Ga", 0.1667, 0.1667, 0.3818], ["Ga", 0.3333, 0.5, 0.3818], ["Ga", 0.5, 0.8333, 0.3818], ["Ga", 0.5, 0.3333, 0.3818], ["Ga", 0.6667, 0.6667, 0.3818], ["Ga", 0.8333, 1.0, 0.3818], ["Ga", 0.6667, 0.1667, 0.3818], ["Ga", 0.8333, 0.5, 0.3818], ["Ga", 0.0, 0.8333, 0.3818], ["Ga", 1.0, 0.3333, 0.3818], ["N", 0.0, 0.5, 0.3698], ["N", 0.1667, 0.8333, 0.3698], ["N", 0.0, 0.0, 0.3698], ["N", 0.1667, 0.3333, 0.3698], ["N", 0.3333, 0.6667, 0.3698], ["N", 0.3333, 0.1667, 0.3698], ["N", 0.5, 0.5, 0.3698], ["N", 0.6667, 0.8333, 0.3698], ["N", 0.5, 0.0, 0.3698], ["N", 0.6667, 0.3333, 0.3698], ["N", 0.8333, 0.6667, 0.3698], ["N", 0.8333, 0.1667, 0.3698], ["Ga", 0.0, 0.5, 0.3329], ["Ga", 0.1667, 0.8333, 0.3329], ["Ga", 0.0, 0.0, 0.3329], ["Ga", 0.1667, 0.3333, 0.3329], ["Ga", 0.3333, 0.6667, 0.3329], ["Ga", 0.3333, 0.1667, 0.3329], ["Ga", 0.5, 0.5, 0.3329], ["Ga", 0.6667, 0.8333, 0.3329], ["Ga", 0.5, 0.0, 0.3329], ["Ga", 0.6667, 0.3333, 0.3329], ["Ga", 0.8333, 0.6667, 0.3329], ["Ga", 0.8333, 0.1667, 0.3329], ["N", 0.1667, 0.6667, 0.3208], ["N", 0.3333, 1.0, 0.3208], ["N", 0.1667, 0.1667, 0.3208], ["N", 0.3333, 0.5, 0.3208], ["N", 0.5, 0.8333, 0.3208], ["N", 0.5, 0.3333, 0.3208], ["N", 0.6667, 0.6667, 0.3208], ["N", 0.8333, 1.0, 0.3208], ["N", 0.6667, 0.1667, 0.3208], ["N", 0.8333, 0.5, 0.3208], ["N", 0.0, 0.8333, 0.3208], ["N", 1.0, 0.3333, 0.3208], ["H", 0.3333, 1.0, 0.3016], ["H", 0.1667, 0.1667, 0.3016], ["H", 0.3333, 0.5, 0.3016], ["H", 0.5, 0.8333, 0.3016], ["H", 0.6667, 0.6667, 0.3016], ["H", 0.6667, 0.1667, 0.3016], ["H", 0.8333, 0.5, 0.3016], ["H", 0.0, 0.8333, 0.3016], ["H", 1.0, 0.3333, 0.3016], ["Ga", 0.0056, 0.4984, 0.9997], ["Ga", 0.1636, 0.8282, 0.0001], ["Ga", 0.0017, 0.9986, 0.9985], ["Ga", 0.1691, 0.3319, 0.999], ["Ga", 0.3518, 0.6639, 0.0028], ["Ga", 0.3374, 0.169, 1.0], ["Ga", 0.502, 0.5216, 0.0028], ["Ga", 0.6425, 0.8112, 0.0032], ["Ga", 0.4903, 0.9913, 0.9989], ["Ga", 0.6697, 0.3498, 0.997], ["Ga", 0.8323, 0.6749, 0.9967], ["Ga", 0.8203, 0.1559, 0.9972], ["N", 0.176, 0.6652, 0.0111], ["N", 0.33, 0.9988, 0.0117], ["N", 0.1667, 0.1651, 0.0112], ["N", 0.3248, 0.4904, 0.015], ["N", 0.4978, 0.8397, 0.0154], ["N", 0.5008, 0.3438, 0.0107], ["N", 0.6734, 0.6672, 0.0156], ["N", 0.8241, 0.99, 0.0095], ["N", 0.6591, 0.1687, 0.0089], ["N", 0.8405, 0.504, 0.011], ["N", 0.0034, 0.8362, 0.0122], ["N", 0.9941, 0.3228, 0.01], ["Ga", 0.1679, 0.6668, 0.0485], ["Ga", 0.3329, 0.9994, 0.0486], ["Ga", 0.1666, 0.1664, 0.0483], ["Ga", 0.3317, 0.4981, 0.0506], ["Ga", 0.4999, 0.835, 0.0508], ["Ga", 0.5008, 0.3351, 0.0482], ["Ga", 0.6687, 0.6665, 0.0508], ["Ga", 0.8326, 0.9988, 0.0479], ["Ga", 0.6655, 0.1674, 0.0473], ["Ga", 0.8339, 0.5013, 0.0478], ["Ga", 0.9994, 0.833, 0.0484], ["Ga", 0.9992, 0.3316, 0.0478], ["N", 0.0, 0.5, 0.061], ["N", 0.1667, 0.8333, 0.061], ["N", 0.0, 0.0, 0.061], ["N", 0.1667, 0.3333, 0.061], ["N", 0.3333, 0.6667, 0.061], ["N", 0.3333, 0.1667, 0.061], ["N", 0.5, 0.5, 0.061], ["N", 0.6667, 0.8333, 0.061], ["N", 0.5, 0.0, 0.061], ["N", 0.6667, 0.3333, 0.061], ["N", 0.8333, 0.6667, 0.061], ["N", 0.8333, 0.1667, 0.061], ["Ga", 0.0, 0.5, 0.0979], ["Ga", 0.1667, 0.8333, 0.0979], ["Ga", 0.0, 0.0, 0.0979], ["Ga", 0.1667, 0.3333, 0.0979], ["Ga", 0.3333, 0.6667, 0.0979], ["Ga", 0.3333, 0.1667, 0.0979], ["Ga", 0.5, 0.5, 0.0979], ["Ga", 0.6667, 0.8333, 0.0979], ["Ga", 0.5, 0.0, 0.0979], ["Ga", 0.6667, 0.3333, 0.0979], ["Ga", 0.8333, 0.6667, 0.0979], ["Ga", 0.8333, 0.1667, 0.0979], ["N", 0.1667, 0.6667, 0.1099], ["N", 0.3333, 1.0, 0.1099], ["N", 0.1667, 0.1667, 0.1099], ["N", 0.3333, 0.5, 0.1099], ["N", 0.5, 0.8333, 0.1099], ["N", 0.5, 0.3333, 0.1099], ["N", 0.6667, 0.6667, 0.1099], ["N", 0.8333, 1.0, 0.1099], ["N", 0.6667, 0.1667, 0.1099], ["N", 0.8333, 0.5, 0.1099], ["N", 0.0, 0.8333, 0.1099], ["N", 1.0, 0.3333, 0.1099], ["Ga", 0.1667, 0.6667, 0.1468], ["Ga", 0.3333, 1.0, 0.1468], ["Ga", 0.1667, 0.1667, 0.1468], ["Ga", 0.3333, 0.5, 0.1468], ["Ga", 0.5, 0.8333, 0.1468], ["Ga", 0.5, 0.3333, 0.1468], ["Ga", 0.6667, 0.6667, 0.1468], ["Ga", 0.8333, 1.0, 0.1468], ["Ga", 0.6667, 0.1667, 0.1468], ["Ga", 0.8333, 0.5, 0.1468], ["Ga", 0.0, 0.8333, 0.1468], ["Ga", 1.0, 0.3333, 0.1468], ["N", 0.0, 0.5, 0.1589], ["N", 0.1667, 0.8333, 0.1589], ["N", 0.0, 0.0, 0.1589], ["N", 0.1667, 0.3333, 0.1589], ["N", 0.3333, 0.6667, 0.1589], ["N", 0.3333, 0.1667, 0.1589], ["N", 0.5, 0.5, 0.1589], ["N", 0.6667, 0.8333, 0.1589], ["N", 0.5, 0.0, 0.1589], ["N", 0.6667, 0.3333, 0.1589], ["N", 0.8333, 0.6667, 0.1589], ["N", 0.8333, 0.1667, 0.1589], ["Ga", 0.0, 0.5, 0.1957], ["Ga", 0.1667, 0.8333, 0.1957], ["Ga", 0.0, 0.0, 0.1957], ["Ga", 0.1667, 0.3333, 0.1957], ["Ga", 0.3333, 0.6667, 0.1957], ["Ga", 0.3333, 0.1667, 0.1957], ["Ga", 0.5, 0.5, 0.1957], ["Ga", 0.6667, 0.8333, 0.1957], ["Ga", 0.5, 0.0, 0.1957], ["Ga", 0.6667, 0.3333, 0.1957], ["Ga", 0.8333, 0.6667, 0.1957], ["Ga", 0.8333, 0.1667, 0.1957], ["N", 0.1667, 0.6667, 0.2078], ["N", 0.3333, 1.0, 0.2078], ["N", 0.1667, 0.1667, 0.2078], ["N", 0.3333, 0.5, 0.2078], ["N", 0.5, 0.8333, 0.2078], ["N", 0.5, 0.3333, 0.2078], ["N", 0.6667, 0.6667, 0.2078], ["N", 0.8333, 1.0, 0.2078], ["N", 0.6667, 0.1667, 0.2078], ["N", 0.8333, 0.5, 0.2078], ["N", 0.0, 0.8333, 0.2078], ["N", 1.0, 0.3333, 0.2078], ["H", 0.3333, 1.0, 0.227], ["H", 0.1667, 0.1667, 0.227], ["H", 0.3333, 0.5, 0.227], ["H", 0.5, 0.8333, 0.227], ["H", 0.6667, 0.6667, 0.227], ["H", 0.6667, 0.1667, 0.227], ["H", 0.8333, 0.5, 0.227], ["H", 0.0, 0.8333, 0.227], ["H", 1.0, 0.3333, 0.227], ["O", 0.3606, 0.1699, 0.965], ["O", 0.5194, 0.2258, 0.8506], ["Sr", 0.6963, 0.1556, 0.8393], ["La", 0.2335, 0.5098, 0.587], ["N", 0.7959, 0.9182, 0.8572], ["N", 0.9438, 0.7842, 0.8115], ["Sr", 0.4774, 0.908, 0.7776], ["Sr", 0.4272, 0.2863, 0.7069], ["Sr", 0.4339, 0.4056, 0.9499], ["La", 0.8376, 0.2501, 0.5781], ["La", 0.3341, 0.1524, 0.8763], ["O", 0.3847, 0.6603, 0.7946], ["Sr", 0.1857, 0.8229, 0.6466], ["O", 0.412, 0.9089, 0.6282], ["O", 0.7173, 0.5413, 0.6116], ["N", 0.4978, 0.6661, 0.9765], ["O", 0.8326, 0.4007, 0.9159], ["O", 0.2436, 0.2791, 0.8498], ["O", 0.0338, 0.506, 0.9647], ["Sr", 0.3154, 0.4749, 0.8831], ["O", 0.2017, 0.3577, 0.9643], ["La", 0.9879, 0.4819, 0.8803], ["O", 0.223, 0.0676, 0.727], ["Sr", 0.426, 0.7091, 0.6483], ["La", 0.0962, 0.0383, 0.6909], ["La", 0.5113, 0.57, 0.7704], ["La", 0.3029, 0.2914, 0.6437], ["O", 0.6711, 0.3852, 0.9625], ["Sr", 0.1471, 0.4491, 0.8209], ["N", 0.7586, 0.192, 0.6726], ["O", 0.4136, 0.792, 0.7366], ["N", 0.1706, 0.9991, 0.5526], ["O", 0.7995, 0.1292, 0.9615], ["La", 0.2961, 0.5169, 0.7039], ["Sr", 0.2937, 0.82, 0.8858], ["La", 0.7284, 0.7679, 0.7134], ["O", 0.5531, 0.6105, 0.8643], ["O", 0.1121, 0.745, 0.7353], ["N", 0.7175, 0.9811, 0.8662], ["Sr", 0.5684, 0.9198, 0.5959], ["Sr", 0.6656, 0.4657, 0.8986], ["La", 0.096, 0.073, 0.5937], ["N", 0.7402, 0.1646, 0.6153], ["O", 0.3674, 0.0324, 0.9121], ["O", 0.075, 0.8418, 0.6079], ["O", 0.5706, 0.4398, 0.7954], ["Sr", 0.6074, 0.4618, 0.8388], ["N", 0.6864, 0.0126, 0.5529], ["Sr", 0.8321, 0.5765, 0.7842], ["Sr", 0.8813, 0.9774, 0.805], ["O", 0.0112, 0.4957, 0.5644], ["O", 0.6792, 0.3101, 0.5629], ["Sr", 0.0985, 0.9144, 0.7636], ["O", 0.0571, 0.4232, 0.7245], ["O", 0.4188, 0.714, 0.9102], ["O", 0.0469, 0.5669, 0.7949], ["O", 0.2134, 0.6929, 0.6832], ["Sr", 0.2993, 0.1648, 0.8115], ["Sr", 0.9808, 0.5867, 0.7041], ["O", 0.9422, 0.3149, 0.8469], ["La", 0.1963, 0.9991, 0.9422], ["O", 0.6474, 0.8063, 0.6248], ["O", 0.8262, 0.5473, 0.8637], ["N", 0.3099, 0.1559, 0.6082], ["Sr", 0.5249, 0.3469, 0.5882], ["Sr", 0.1411, 0.2336, 0.7441], ["La", 0.0009, 0.3096, 0.9422], ["O", 0.3423, 0.4976, 0.6244], ["O", 0.4703, 0.5046, 0.5661], ["O", 0.7704, 0.6997, 0.9191], ["Sr", 0.8524, 0.199, 0.7131], ["Sr", 0.6666, 0.6907, 0.587], ["Sr", 0.1884, 0.6019, 0.7587], ["O", 0.5352, 0.6576, 0.6841], ["O", 0.5249, 0.3413, 0.6623], ["O", 0.4589, 0.9362, 0.9651], ["La", 0.6428, 0.781, 0.8934], ["O", 0.0821, 0.5427, 0.6172], ["O", 0.355, 0.73, 0.5661], ["O", 0.8998, 0.0095, 0.7149], ["O", 0.0452, 0.1621, 0.6315], ["O", 0.0061, 0.002, 0.9629], ["O", 0.0737, 0.3389, 0.9009], ["O", 0.7422, 0.6863, 0.7521], ["O", 0.2179, 0.6254, 0.8539], ["La", 0.1554, 0.7754, 0.8206], ["O", 0.105, 0.1269, 0.7845], ["O", 0.2921, 0.0157, 0.6763], ["N", 0.37, 0.4448, 0.7382], ["O", 0.1117, 0.2835, 0.5657], ["O", 0.2911, 0.9485, 0.7913], ["La", 0.5695, 0.1585, 0.6488], ["Sr", 0.7701, 0.8758, 0.953], ["Sr", 0.6738, 0.5925, 0.6538], ["La", 0.911, 0.5962, 0.9435], ["La", 0.3099, 0.8842, 0.7122], ["Sr", 0.9959, 0.163, 0.8684], ["O", 0.6604, 0.9791, 0.8068], ["La", 0.9193, 0.7922, 0.8562], ["Sr", 0.2949, 0.9379, 0.5877], ["O", 0.1477, 0.8071, 0.9648], ["O", 0.8651, 0.7232, 0.6867], ["Sr", 0.9829, 0.3434, 0.6442], ["O", 0.8508, 0.7021, 0.5627], ["O", 0.4171, 0.3534, 0.9056], ["O", 0.1159, 0.6717, 0.9154], ["La", 0.3029, 0.7176, 0.9468], ["La", 0.9367, 0.6142, 0.5938], ["N", 0.1677, 0.921, 0.8576], ["Sr", 0.5332, 0.7703, 0.8329], ["Sr", 0.8024, 0.0205, 0.6454], ["N", 0.2154, 0.2805, 0.6875], ["Sr", 0.5863, 0.1569, 0.9427]]}, "definitions": "The barrier for holes is the channel's valence edge less the insulator's, and that for electrons is the insulator's conduction edge less the channel's. By our own rule, the glass's valence edge passes over one filled level for every 20 anions, which in oxides usually puts it 0.2 to 0.7 eV under the highest, and with nitrogen can put it further. Its conduction edge passes over up to as many empty levels that are spread over fewer than ten atoms.", "run_times": ["r²SCAN and HSE06 on the channel's crystal (4 atoms): 11 s on 16 vCPUs (Intel Xeon).", "melt, quench and vibrations of the glass with PET-MAD, 6 runs (94 atoms): 2,348 to 2,632 s each on 4 vCPUs (AMD EPYC).", "r²SCAN relaxation of the glass in the DFT code, 6 runs (94 atoms): 159 to 2,312 s each on 16 vCPUs (AMD EPYC, Intel Xeon).", "levels of the glass in the DFT code, once with HSE06 and twice with dielectric-dependent PBE0, 6 runs (94 atoms): 285 to 1,768 s each on 16 vCPUs (AMD EPYC, Intel Xeon).", "melt and quench of the insulator on the channel with PET-MAD, 10 runs (281 atoms): 845 to 4,415 s each on 16 vCPUs (AMD EPYC, Intel Xeon).", "r²SCAN relaxation of the stack in the DFT code, 10 runs (371 atoms): 680 to 1,372 s each on 16 vCPUs (AMD EPYC, Intel Xeon)."]}